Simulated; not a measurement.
{"formula": "Sr5Pd2Au2", "space_group": "Cmce", "property": "relaxed structure and formation energy", "method": {"name": "r²SCAN", "program": "dft", "known_error": "On alloys and other crystals with few anions or none in our tests, it missed measured formation enthalpies by 0.05 eV per atom and volumes by 1.5% on average. Its competing phases and elements may have used any of our builds. Put on one zero, their energies agreed within 0.13 meV per atom in nine of ten, but about one magnetic run in fifty ended in another state."}, "notes": ["A learned potential took the relaxation's first steps, and DFT finished it. No distortion of lower symmetry was looked for, except any that an order of spins or orbitals brings, so the crystal may be unstable against one.", "The values with spin–orbit coupling rest on a further run, with no atom moved. All the others leave it out.", "The hull is built from a list of measured and predicted phases of these elements, in the same method. Most of those were relaxed by a learned potential and then loosely by DFT, which in a few left the potential's cell as it was.", "In our tests the cohesive energies of 22 transition metals missed by 0.4 eV per atom on average, and a compound carries its elements' errors in proportion.", "The states at the Fermi level are averaged over about 0.1 eV.", "A label such as Sr1 counts that element's sites, in the structure's order.", "The formation energy is relative to fcc Sr (ferromagnetic in r²SCAN, unlike the real metal; the moments lower that metal by about 8 meV per Sr atom), fcc Pd (ferromagnetic in r²SCAN, unlike the real metal; the moments lower that metal by about 10 meV per Pd atom) and fcc Au.", "Our list of phases has no other structure of this formula, so none was compared."], "structure": {"cell": {"a": 16.078, "b": 8.22, "c": 8.227}, "sites": [["Sr", "4a", 0, 0, 0], ["Sr", "16g", 0.1353, 0.1695, 0.3351], ["Pd", "8f", 0, 0.1198, 0.6197], ["Au", "8d", 0.2005, 0, 0]], "relaxed_in": "r²SCAN", "before_relaxation": {"source": "a calculated one from the Alexandria database", "space_group": "Cmce", "cell": {"a": 16.197, "b": 8.279, "c": 8.276}, "sites": [["Sr", "4a", 0, 0, 0], ["Sr", "16g", 0.1346, 0.1696, 0.3352], ["Pd", "8f", 0, 0.1211, 0.6212], ["Au", "8d", 0.2006, 0, 0]]}}, "values": {"formation_energy_eV_per_atom": -0.649, "energy_above_hull_meV_per_atom": 20, "cohesive_energy_eV_per_atom": 3.32, "band_gap_eV": 0.0, "states_at_fermi_level_per_eV_per_atom": 0.48, "unenhanced_sommerfeld_coefficient_mJ_per_K2_per_mol_of_atoms": 1.13, "density_g_per_cm3": 6.38, "volume_Å3_per_atom": 30.2, "magnetic_order": "none", "formation_energy_with_spin_orbit_eV_per_atom": -0.644, "band_gap_with_spin_orbit_eV": 0.0, "states_at_fermi_level_with_spin_orbit_per_eV_per_atom": 0.47, "dimensions_of_bonding": 3, "is_polar": false, "nearest_neighbours_Å": {"Pd–Pd": 2.79, "Sr–Au": 3.21}, "neighbours": {"Sr1": "2 Au at 3.22 Å, 4 Pd at 3.28 Å and 8 Sr (4 at 3.74 and 4 at 3.78 Å)", "Sr2": "3 Au (1 at 3.21, 1 at 3.26 and 1 at 3.28 Å), 3 Pd (1 at 3.22, 1 at 3.24 and 1 at 3.30 Å) and 4 Sr at 3.74 to 3.95 Å", "Pd": "1 Pd at 2.79 Å and 8 Sr at 3.22 to 3.30 Å", "Au": "7 Sr at 3.21 to 3.28 Å"}, "lowest_mixture_of_other_formulas": [{"formula": "Sr2PdAu", "space_group": "P2_1/m", "share_of_atoms": 0.444, "formation_energy_eV_per_atom": -0.735, "structure_is_from": "Alexandria"}, {"formula": "Sr3Au2", "space_group": "R-3", "share_of_atoms": 0.278, "formation_energy_eV_per_atom": -0.693, "structure_is_from": "the Materials Project"}, {"formula": "Sr3Pd2", "space_group": "R-3", "share_of_atoms": 0.278, "formation_energy_eV_per_atom": -0.538, "structure_is_by_analogy": true}], "energy_above_that_mixture_meV_per_atom": 20}, "notes_on_the_results": {"notes": ["The relaxed crystal is itself among the listed phases, one from Alexandria.", "No lower state came from starting with parallel spins."]}, "run_times": {"relaxation_and_ground_state": ["The learned potential PET-MAD, first guess at the structure, which DFT may not use (18 atoms): 17 s on 4 vCPUs (Intel Xeon).", "r²SCAN single point, 2 runs (18 atoms): 19 s (16 k-points, spin-polarised) and 25 s (72 k-points, light settings) on 4 vCPUs (AMD EPYC).", "r²SCAN single point, 3 runs (18 atoms): from 11 s (72 k-points, spin-polarised, light settings) to 17 s (162 k-points) on 16 vCPUs (AMD EPYC), summing to 40 s.", "r²SCAN relaxation (18 atoms, 90 k-points, 4 steps): 53 s on 16 vCPUs (AMD EPYC).", "r²SCAN single point with band energies (18 atoms, 90 k-points, bands at 83 k-points): 28 s on 16 vCPUs (AMD EPYC).", "r²SCAN single point with density of states (18 atoms, 36 k-points, 288-point k-mesh for the density of states): 21 s on 16 vCPUs (AMD EPYC).", "r²SCAN+SOC single point with density of states (18 atoms, 36 k-points, 288-point k-mesh for the density of states): 97 s on 16 vCPUs (Intel Xeon).", "Together these used 68 vCPU-minutes."]}}